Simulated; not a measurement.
{"material": "amorphous Hf₅₇Al₃₈Ti₅ oxide", "family": "amorphous high-κ oxides", "design": {"base": "Hf", "second": "Al", "second_percent": 38, "third": "Ti", "third_percent": 5, "fourth": null, "fourth_percent": 0, "nitrogen": 0}, "nominal_atomic_percent": {"Al": 13.52, "Hf": 20.28, "O": 64.41, "Ti": 1.78}, "method": "One cell of this glass, which learned potentials quenched from the melt and DFT then relaxed. One cell's values scatter about the glass's. Springs kept the hot anions from pairing. So fast a quench leaves more disorder than a real glass has, and the composition may really crystallise or unmix. VASP then calculated the cells in r²SCAN+rVV10 at one k-point, without spin. A cell counts as relaxed if no force is over 0.15 eV/Å. A learned potential proposes how the ions follow a strain or a field, and directions in which it slides are pinned. That can leave one cell's modulus a fifth too high. The moduli are Voigt's averages, an upper bound. Neighbours are counted within 1.32 times the cation's usual distance to its three nearest anions, and their means are over the cations. The mean bond length averages each kind of bond's median. The formation energy is from the elements' crystals and molecules, whose runs had their own cutoff and k-meshes, with no correction. The electrons' responses are plain r²SCAN's. The spectrum is of independent electrons on a finer mesh, with the empty bands raised by HSE06's shift. Tauc's line is fitted where α is 30,000 to 200,000 per cm, and no gap is given where it ends well below the cells' lowest transitions. The index is at 633 nm, from ε∞ in a finite field, with that spectrum's dispersion.", "check_against_measurements": {"summary": "Against measurements on dense films and bulk glasses of oxides and oxynitrides, this method's mean error, and its root-mean-square error in a change, were: density 1% low and 5% (45 cases); Young's modulus 18% low and 21% (29 cases); index 1% high and 3% (34 cases); dielectric constant κ 3% low and 37% (76 cases); Tauc gap 13% low and 23% (31 cases, and 1 with no value). Over amorphous materials of all sorts, they were 1% high and 2% for 50 bond lengths, and 1% high and 13% for 53 coordination numbers. No formation energy or thermal conductivity was compared.", "properties": {"density": {"bar": "met", "least_change_taken_as_resolved": "12%"}, "Young's modulus": {"bar": "missed, with an error in a change of 21% (23% among films), against a bar of 11% and 64% for predicting no change", "least_change_taken_as_resolved": "26%"}, "refractive index": {"bar": "missed, with an error in a change of 4.1% among films, against a bar of 3.5% and 19% for predicting no change", "least_change_taken_as_resolved": "7%"}, "dielectric constant κ": {"bar": "missed, with an error in a change of 37% (45% among films), against a bar of 15% and 90% for predicting no change", "least_change_taken_as_resolved": "57%"}, "Tauc gap": {"bar": "missed, with an error in a change of 23%, against a bar of 9% and 39% for predicting no change", "least_change_taken_as_resolved": "26%"}, "mean bond length": {"bar": "missed, with an error in a change of 2.7% among films, against a bar of 2% and 22% for predicting no change", "least_change_taken_as_resolved": "4%"}, "mean coordination number": {"bar": "missed, with an error in a change of 13% (15% among films), against a bar of 10% and 69% for predicting no change", "least_change_taken_as_resolved": "17%"}}}, "atoms_in_the_cell": {"Al": 14, "Hf": 21, "O": 67, "Ti": 2}, "density_g_per_cm3": 7.22, "youngs_modulus_gpa": 134.668, "mean_coordination": 5.622, "mean_bond_length_angstrom": 1.996, "formation_energy_ev_per_atom": -3.514, "static_dielectric_constant": 14.854, "refractive_index": 1.979, "tauc_gap_ev": 4.842, "bulk_modulus_gpa": 125.361, "shear_modulus_gpa": 50.973, "electronic_dielectric_constant": 3.813, "hse06_gap_between_levels_at_gamma_ev": 4.927, "failures": [], "structure_from_the_learned_potential": {"cubic_cell_side_angstrom": 10.7, "positions_angstrom": {"Al": [[6.024, 2.351, 7.414], [2.689, 3.197, 4.741], [1.404, 4.884, 6.641], [6.692, 9.352, 10.697], [1.14, 0.386, 8.407], [5.59, 6.636, 9.259], [10.217, 7.026, 5.514], [7.354, 6.869, 0.918], [10.076, 9.998, 5.928], [8.808, 4.323, 2.044], [5.418, 8.906, 5.305], [0.563, 8.568, 3.187], [7.451, 0.821, 4.909], [2.751, 2.409, 7.95]], "Hf": [[7.883, 8.728, 3.46], [9.686, 3.646, 4.801], [10.097, 1.006, 2.396], [9.724, 9.489, 0.007], [3.025, 2.173, 1.966], [0.657, 7.824, 8.284], [4.391, 4.769, 7.17], [3.817, 9.325, 8.687], [2.19, 0.371, 5.503], [6.936, 10.334, 7.748], [2.753, 7.808, 5.273], [3.404, 8.883, 1.388], [10.604, 6.21, 0.275], [6.292, 3.486, 4.565], [0.222, 2.87, 10.548], [7.238, 6.16, 6.253], [1.389, 5.411, 2.967], [5.61, 0.345, 2.331], [3.147, 5.693, 10.574], [7.939, 1.667, 10.367], [5.245, 6.166, 2.965]], "O": [[4.109, 7.499, 9.752], [9.882, 7.649, 9.796], [3.626, 0.096, 2.052], [5.808, 5.793, 0.911], [8.198, 5.486, 8.002], [8.536, 0.109, 3.44], [1.235, 4.726, 0.896], [3.016, 5.984, 6.176], [6.223, 9.892, 4.049], [6.841, 7.579, 10.052], [7.003, 0.311, 0.884], [1.395, 1.984, 9.138], [7.955, 4.005, 3.476], [8.171, 8.618, 1.205], [1.047, 6.982, 4.482], [0.398, 9.729, 9.168], [0.687, 9.899, 4.639], [4.46, 2.743, 8.017], [5.575, 9.982, 9.404], [5.427, 9.027, 1.404], [2.37, 8.405, 7.336], [9.813, 0.808, 0.193], [4.737, 5.069, 9.357], [3.536, 3.75, 0.476], [4.289, 3.662, 5.344], [9.64, 8.141, 4.077], [10.57, 4.683, 9.556], [6.157, 0.968, 6.325], [0.391, 6.25, 7.036], [9.303, 2.642, 9.172], [5.39, 4.171, 2.739], [8.123, 9.999, 9.498], [10.278, 4.695, 2.992], [1.175, 1.833, 1.35], [6.391, 3.943, 6.72], [5.446, 9.145, 7.086], [9.044, 5.716, 5.371], [2.74, 3.903, 3.035], [2.782, 9.619, 10.371], [7.128, 7.976, 5.345], [6.243, 1.644, 3.748], [6.086, 5.54, 4.759], [8.118, 2.468, 5.376], [1.583, 6.7, 9.771], [6.947, 1.517, 8.632], [10.66, 9.771, 1.908], [0.502, 7.126, 1.926], [2.738, 1.568, 3.939], [8.684, 5.672, 0.911], [8.369, 10.441, 6.134], [10.113, 8.407, 6.685], [3.638, 9.706, 5.354], [2.362, 8.618, 3.101], [2.863, 0.359, 7.864], [1.274, 4.38, 4.92], [3.387, 6.521, 1.761], [5.619, 6.469, 7.48], [2.249, 2.266, 6.255], [4.541, 7.558, 4.398], [5.003, 2.052, 1.411], [10.543, 2.047, 3.969], [0.445, 0.376, 6.811], [9.312, 2.803, 1.292], [7.011, 7.047, 2.703], [10.437, 3.756, 6.772], [2.454, 4.236, 7.927], [6.972, 3.331, 0.15]], "Ti": [[5.407, 3.853, 0.842], [9.437, 4.248, 8.196]]}}, "structure_relaxed_by_dft": {"cubic_cell_side_angstrom": 10.678, "positions_angstrom": {"Al": [[6.019, 2.357, 7.401], [2.675, 3.201, 4.727], [1.397, 4.874, 6.636], [6.686, 9.338, 10.672], [1.148, 0.386, 8.401], [5.585, 6.611, 9.249], [10.192, 7.016, 5.507], [7.319, 6.863, 0.94], [10.064, 9.979, 5.918], [8.78, 4.309, 2.037], [5.4, 8.887, 5.291], [0.56, 8.527, 3.179], [7.455, 0.827, 4.906], [2.745, 2.433, 7.951]], "Hf": [[7.863, 8.716, 3.455], [9.685, 3.644, 4.787], [10.102, 1.008, 2.397], [9.716, 9.468, 0.017], [3.034, 2.172, 1.968], [0.632, 7.815, 8.263], [4.383, 4.774, 7.138], [3.822, 9.298, 8.65], [2.199, 0.398, 5.527], [6.931, 10.323, 7.734], [2.725, 7.821, 5.247], [3.383, 8.871, 1.369], [10.556, 6.187, 0.253], [6.275, 3.464, 4.547], [0.232, 2.856, 10.534], [7.223, 6.143, 6.234], [1.393, 5.413, 2.945], [5.598, 0.34, 2.312], [3.117, 5.655, 10.517], [7.934, 1.661, 10.353], [5.204, 6.132, 2.961]], "O": [[4.086, 7.467, 9.714], [9.838, 7.635, 9.77], [3.607, 0.093, 2.042], [5.777, 5.787, 0.91], [8.175, 5.483, 7.997], [8.534, 0.115, 3.45], [1.221, 4.706, 0.869], [2.994, 5.969, 6.145], [6.205, 9.861, 4.025], [6.821, 7.569, 10.043], [7.021, 0.297, 0.896], [1.418, 1.977, 9.14], [7.944, 3.991, 3.476], [8.158, 8.594, 1.219], [1.03, 6.961, 4.456], [0.393, 9.713, 9.153], [0.743, 9.821, 4.675], [4.453, 2.753, 7.989], [5.567, 9.967, 9.39], [5.402, 9.009, 1.377], [2.358, 8.395, 7.321], [9.812, 0.804, 0.2], [4.752, 5.033, 9.353], [3.514, 3.715, 0.464], [4.279, 3.654, 5.327], [9.619, 8.133, 4.084], [10.506, 4.656, 9.529], [6.15, 0.981, 6.308], [0.397, 6.253, 7.005], [9.308, 2.587, 9.145], [5.383, 4.139, 2.718], [8.113, 9.982, 9.481], [10.263, 4.665, 2.967], [1.177, 1.842, 1.374], [6.389, 3.946, 6.701], [5.437, 9.137, 7.072], [9.026, 5.697, 5.353], [2.75, 3.912, 3.029], [2.775, 9.619, 10.326], [7.109, 7.963, 5.347], [6.248, 1.629, 3.724], [6.068, 5.522, 4.745], [8.115, 2.471, 5.381], [1.556, 6.685, 9.737], [6.929, 1.524, 8.624], [10.662, 9.751, 1.916], [0.479, 7.111, 1.905], [2.759, 1.571, 3.945], [8.65, 5.666, 0.924], [8.358, 10.423, 6.126], [10.06, 8.393, 6.682], [3.642, 9.701, 5.337], [2.362, 8.568, 3.089], [2.861, 0.364, 7.817], [1.26, 4.382, 4.902], [3.339, 6.476, 1.743], [5.602, 6.461, 7.468], [2.223, 2.311, 6.26], [4.522, 7.533, 4.393], [5.003, 2.035, 1.374], [10.556, 2.024, 3.99], [0.44, 0.385, 6.809], [9.291, 2.785, 1.29], [6.96, 7.041, 2.714], [10.43, 3.763, 6.766], [2.45, 4.265, 7.955], [6.989, 3.344, 0.154]], "Ti": [[5.397, 3.84, 0.804], [9.38, 4.2, 8.173]]}}, "run_times": ["melt and quench on the learned potential PET-MAD-S 1.6 (with VASP's single points, to correct its pressure), 6 runs (101 to 104 atoms): 6,674 to 10,040 s each on 4 vCPUs (AMD EPYC).", "r²SCAN+rVV10 relaxation in VASP, 6 runs (101 to 104 atoms): 295 to 1,325 s each on 16 vCPUs (AMD EPYC).", "r²SCAN response to a field in VASP, 4 runs (101 to 104 atoms): 1,362 to 1,843 s each on 16 vCPUs (AMD EPYC).", "r²SCAN+rVV10 force constants in VASP, 4 runs (101 to 104 atoms): 742 to 1,242 s each on 16 vCPUs (AMD EPYC, Intel Xeon).", "r²SCAN+rVV10 elastic constants in VASP, 6 runs (101 to 104 atoms): 1,082 to 2,676 s each on 16 vCPUs (AMD EPYC, Intel Xeon).", "HSE06 levels in VASP, 4 runs (101 to 104 atoms): 173 to 279 s each on 16 vCPUs (AMD EPYC).", "r²SCAN optical spectrum in VASP, 4 runs (101 to 104 atoms): 708 to 908 s each on 16 vCPUs (AMD EPYC, Intel Xeon)."]}